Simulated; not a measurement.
{"subject": "Segregation of Bi to the coincidence interface of Mo(110) with TiN(001)", "series": ["Guests at the coincidence interface of Mo(110) with TiN(001), in which the guest changes", "Bi at the interfaces of Mo (bcc), in which the other material or the faces that meet changes"], "method": "Plane-wave PAW r²SCAN, at a cutoff of 510 eV, with no spin–orbit coupling, zero-point energy or entropy. The periodic cell has 150 sites and one guest for every 0.84 nm² of the interface, 8.2 Å from its images. Its size is fixed, and its second interface, whose atoms are held, is 13.4 Å away across the Mo. The learned potential PET-MAD proposed forms at the interface from 26 starts. r²SCAN relaxed 7 of those forms, mostly the likeliest to be lowest. The perfect crystal, in a cell of 128 sites, was searched likewise. The starts had the guest both on sites and in holes, and an atom that it replaces goes to the perfect crystal. A guest beside a vacancy wasn't tried, and a large one may lie lower there. Nor was it tried on the sites of the TiN or inside that, where it may lie lower. Relaxations ran to 0.015 eV/Å, looser than the program's default, on 5 k-points with a Gaussian smearing of 0.25 eV. Each energy is a single point on 30 k-points, at a smearing of 0.15 eV, with a search for lower electronic states, extrapolated to no smearing. In those the program solves a few k-points and interpolates to the rest, which isn't its default, and the search's trials take a coarser mesh. The other cells' meshes are about as dense. The other methods are such single points on r²SCAN's lowest structures, scaled to their own volume of Mo: PBEsol (480 eV, lengths × 0.9932) and RPBE (480 eV, lengths × 1.008). Neighbours are an element's atoms up to 1.25 times as far as its nearest. A segregation energy is a form's energy less that of the guest's lowest form in the perfect crystal, so a negative one means that the interface binds it. Whether the guest would dissolve or precipitate isn't tested.", "known_errors": "In our tests on 6 cases at interfaces, twice the area moved the lowest segregation energy by 0.04 eV on average (8% of the mean size, and at most 0.11 eV), and the change in the work of separation by 0.07 eV on average (8% of the mean size, and at most 0.18 eV). Harder searches on other potentials found a form over 0.05 eV lower, in the bulk or at the interface, in none of 20 random cases, and on the faces in 4 of 20. None of those tests had a compound wire or SiO2. ", "lab_check": "Too few measurements could be compared to pass or fail our segregation energies at interfaces. Against the only one, a loosely measured enthalpy at Al's interface with Al₂O₃, r²SCAN bound the guest too weakly, by 57% of the measured size.", "clean_interface": {"method": "r²SCAN", "surface_cells_of_wire_and_partner": [12, 10], "angle_between_their_shortest_lattice_vectors_deg": 26.2, "wire_strain_percent": 0, "partner_principal_strains_percent": [-1.9, -4.1], "wire_thickness_A": 13.4, "partner_thickness_A": 8.8, "wire_atoms_in_a_full_layer": 12, "wire_atoms_added_at_the_interface": -2, "wires_outer_layers": [{"atoms": 10, "spacing_from_the_partners_first_layer_A": 2.15}], "pairs_across_the_interface": {"Mo-N": {"shortest_A": 2.19, "within_2.7_A": {"pairs_per_nm2": 11.9, "mean_A": 2.21}}, "Mo-Ti": {"shortest_A": 2.7, "within_3.77_A": {"pairs_per_nm2": 47.5, "mean_A": 2.96}}}, "work_of_parting_one_layer_within_the_wire_J_m2": 5.0, "found_by": "learned potentials' searches over translations and the number of the wire's atoms, with the lowest forms relaxed in r²SCAN. The orientation and termination were chosen, and the interface was kept sharp."}, "in_the_perfect_crystal": [{"form": "in place of Mo", "r²SCAN": {"site_without_the_guest": {"neighbours": "14 Mo at a mean 2.91 Å", "Voronoi_volume_A3": 15.6}, "guest_to_neighbours_A": {"Mo": [2.82, 2.82, 2.82, 2.82, 2.82, 2.82, 2.82, 2.82, 3.16, 3.16, 3.16, 3.16, 3.16, 3.16]}, "guest_Voronoi_volume_A3": 16.9, "largest_move_of_the_host_A": 0.09, "guest_Bader_charge_e": -0.39}}], "at_the_interface": [{"form": "in place of Mo, 3.2 Å from the plane", "such_places_per_nm2": 2.37, "r²SCAN": {"site_without_the_guest": {"neighbours": "12 Mo at a mean 2.88 Å", "Voronoi_volume_A3": 16.6}, "guest_to_neighbours_A": {"Mo": [2.78, 2.81, 2.84, 2.84, 2.87, 2.87, 2.94, 2.96, 3.21, 3.3, 3.31, 3.33]}, "guest_Voronoi_volume_A3": 19.3, "largest_move_of_the_host_A": 0.43, "guest_Bader_charge_e": -0.25, "segregation_energy_eV": -1.21}}, {"form": "in place of Mo, 1.1 Å from the plane", "such_places_per_nm2": 2.37, "r²SCAN": {"site_without_the_guest": {"neighbours": "1 N at a mean 2.19 Å, 7 Mo at a mean 2.89 Å and 4 Ti at a mean 2.94 Å", "Voronoi_volume_A3": 16.6}, "guest_to_neighbours_A": {"N": [2.61], "Mo": [2.72, 2.81, 2.85, 3.0, 3.03, 3.06, 3.38], "Ti": [2.84, 3.0, 3.21, 3.3]}, "guest_Voronoi_volume_A3": 19.2, "largest_move_of_the_host_A": 0.28, "guest_Bader_charge_e": -0.39, "segregation_energy_eV": -1.14}}, {"form": "in place of Mo, 1.1 Å from the plane (the roomiest site)", "such_places_per_nm2": 2.37, "r²SCAN": {"site_without_the_guest": {"neighbours": "1 N at a mean 2.22 Å, 7 Mo at a mean 2.92 Å and 4 Ti at a mean 2.97 Å", "Voronoi_volume_A3": 17.2}, "guest_to_neighbours_A": {"N": [2.61], "Mo": [2.75, 2.81, 2.83, 3.05, 3.07, 3.13, 3.28], "Ti": [2.87, 2.94, 3.24, 3.31]}, "guest_Voronoi_volume_A3": 19.3, "largest_move_of_the_host_A": 0.27, "guest_Bader_charge_e": -0.39, "segregation_energy_eV": -0.99}}, {"form": "in place of Mo, 1.1 Å from the plane", "such_places_per_nm2": 2.37, "r²SCAN": {"site_without_the_guest": {"neighbours": "1 N at a mean 2.23 Å, 7 Mo at a mean 2.92 Å and 4 Ti at a mean 2.98 Å", "Voronoi_volume_A3": 16.9}, "guest_to_neighbours_A": {"N": [2.65], "Mo": [2.67, 2.84, 2.96, 2.98, 3.11, 3.12, 3.19, 3.24], "Ti": [2.83, 2.9, 3.33, 3.46]}, "guest_Voronoi_volume_A3": 18.9, "largest_move_of_the_host_A": 0.29, "guest_Bader_charge_e": -0.34, "segregation_energy_eV": -0.88}}, {"form": "in place of Mo, 1.0 Å from the plane", "such_places_per_nm2": 2.37, "r²SCAN": {"site_without_the_guest": {"neighbours": "1 N at a mean 2.20 Å, 6 Mo at a mean 2.77 Å and 4 Ti at a mean 2.95 Å", "Voronoi_volume_A3": 15.9}, "guest_to_neighbours_A": {"N": [2.63], "Mo": [2.66, 2.78, 2.87, 2.93, 2.96, 3.08, 3.27], "Ti": [2.79, 3.06, 3.11, 3.46]}, "guest_Voronoi_volume_A3": 18.5, "largest_move_of_the_host_A": 0.47, "guest_Bader_charge_e": -0.43, "segregation_energy_eV": -0.8}}, {"form": "in place of Mo, 1.0 Å from the plane", "such_places_per_nm2": 2.37, "r²SCAN": {"site_without_the_guest": {"neighbours": "1 N at a mean 2.22 Å, 7 Mo at a mean 2.87 Å and 4 Ti at a mean 2.95 Å", "Voronoi_volume_A3": 16.0}, "guest_to_neighbours_A": {"Mo": [2.62, 2.85, 2.95, 2.95, 2.98, 3.05, 3.15], "N": [2.68, 3.29], "Ti": [2.78, 2.91, 3.4]}, "guest_Voronoi_volume_A3": 18.0, "largest_move_of_the_host_A": 0.31, "guest_Bader_charge_e": -0.36, "segregation_energy_eV": -0.78}}, {"form": "in place of Mo, 3.3 Å from the plane (the tightest site)", "such_places_per_nm2": 2.37, "r²SCAN": {"site_without_the_guest": {"neighbours": "12 Mo at a mean 2.86 Å", "Voronoi_volume_A3": 15.7}, "guest_to_neighbours_A": {"Mo": [2.68, 2.73, 2.81, 2.82, 2.84, 2.85, 2.88, 2.95, 3.12, 3.16, 3.17, 3.17]}, "guest_Voronoi_volume_A3": 17.3, "largest_move_of_the_host_A": 0.19, "guest_Bader_charge_e": -0.44, "segregation_energy_eV": -0.34}}], "lowest_form": {"segregation_energy_eV": {"r²SCAN": -1.21, "PBEsol": -1.26, "RPBE": -1.23}, "agreement": "The methods agree on the sign. In r²SCAN, PBEsol and RPBE the interface binds the guest. They span 0.05 eV, or 4% of the largest."}, "structure": {"about": "The lowest form at the interface, relaxed in r²SCAN, in Å, from the guest outwards. The interface is normal to z.", "cell": [[8.186, 0.0, 0.0], [1.819, 10.29, 0.0], [0.0, 0.0, 22.202]], "atoms": "Bi 0.00 0.00 0.00; Mo -1.58 1.12 2.00; Mo 2.80 -0.07 -0.27; Mo -2.83 0.00 -0.27; Mo 0.89 -2.69 -0.28; Mo -0.95 2.70 -0.21; Mo 1.58 -1.38 1.96; Mo 0.89 1.29 -2.48; Mo -0.96 -1.30 -2.48; Mo 1.88 2.60 -0.25; Mo -1.91 -2.68 -0.20; Mo 1.78 -1.30 -2.47; Mo -1.84 1.29 -2.46; Mo 0.77 2.93 2.07; Mo -0.66 -3.29 2.01; Mo 3.24 1.22 1.94; Mo -3.22 -1.44 1.90; Ti 1.03 0.83 4.03; Ti -0.97 -1.21 3.97; N -1.04 0.84 4.09; N 1.10 -1.22 4.08; Mo 3.61 -2.58 -0.26; Mo 3.61 1.29 -2.49; Mo -0.03 3.87 -2.46; Mo -0.04 -3.88 -2.47; Mo -3.66 -1.30 -2.49; Mo -0.04 0.01 -4.69; Mo -2.94 3.34 2.06; Mo 2.93 -3.62 1.99; Mo 4.51 2.53 -0.24; Mo 0.89 5.11 -0.21; N 0.97 2.88 4.22; Ti -1.07 2.92 4.18; Ti -3.09 0.85 4.11; N 3.08 0.84 4.13; N -3.01 -1.22 4.12; Ti 3.15 -1.23 4.08; Mo 2.69 3.85 -2.48; Mo 2.69 -3.87 -2.49; Mo -2.76 3.86 -2.48; Mo -2.75 -3.87 -2.49; N -0.90 -3.26 4.17; Mo 2.68 0.01 -4.69; Ti 1.13 -3.31 4.12; Mo 0.86 -2.56 -4.70; Mo -0.94 2.58 -4.70; Mo -2.75 0.01 -4.70; Mo 1.82 -5.14 -0.27; Mo -1.92 5.13 -0.29; Mo -0.81 5.08 2.05; Mo 1.77 2.58 -4.69; Mo -1.84 -2.57 -4.70; Mo 2.76 4.63 2.08; Ti 3.04 2.89 4.16; Ti -2.96 -3.27 4.10; N -3.12 2.93 4.24; N 3.18 -3.31 4.18; N 1.04 0.82 6.22; Ti -1.01 0.82 6.22; N -0.96 -1.22 6.18; Ti 1.09 -1.22 6.21; Mo 3.61 -2.56 -4.68; Ti 0.95 4.95 4.19; N -1.10 4.98 4.22; Ti 0.98 2.87 6.30; Mo 4.52 2.57 -4.68; Ti 3.08 0.83 6.24; N -1.06 2.89 6.32; Ti -3.01 -1.23 6.23; Mo -0.95 -5.14 -4.70; N -3.05 0.83 6.28; N 3.13 -1.23 6.24; Ti -0.91 -3.26 6.26; Mo 0.84 1.31 -6.95; N 2.98 4.93 4.24; Mo -0.95 -1.26 -6.98; N 1.13 -3.28 6.28; Mo 1.78 -5.14 -4.69; Mo 1.77 -1.30 -6.89; Ti -3.15 4.96 4.23; Mo -1.86 1.34 -6.94; N 3.03 2.88 6.31; Ti -3.10 2.89 6.33; N -2.96 -3.28 6.25; Ti 3.17 -3.29 6.28; Mo -3.66 -5.13 -4.70; Mo 3.60 1.28 -6.88; Mo -3.67 -1.22 -6.89; Mo -0.04 -3.86 -6.94; Mo -0.04 3.88 -6.95; N 0.95 4.95 6.32; Ti -1.09 4.96 6.31; Mo 2.68 -3.81 -6.88; Mo 2.66 3.89 -6.90; Mo -2.74 3.87 -6.90; Mo -2.74 -3.84 -6.95; N -1.00 0.82 8.40; Ti 1.05 0.81 8.41; Ti -0.96 -1.23 8.39; N 1.09 -1.24 8.39; Ti 2.98 4.94 6.33; N -3.15 4.95 6.33; N 1.00 2.88 8.45; N -3.01 -1.24 8.40; Ti -1.05 2.87 8.49; N 3.09 0.81 8.43; Ti -3.06 0.81 8.46; Mo -0.02 0.03 -9.07; N -0.91 -3.29 8.41; Ti 3.13 -1.23 8.44; Ti 1.14 -3.28 8.46; Mo 2.63 -0.03 -9.02; Ti 3.05 2.86 8.47; N -3.10 2.87 8.49; Ti -2.97 -3.28 8.41; Mo 1.85 2.60 -9.05; Mo -1.89 -2.53 -9.07; N 3.18 -3.29 8.45; Mo -2.75 0.15 -9.23; Mo 0.84 -2.65 -9.23; Mo -0.96 2.67 -9.34; N -1.10 4.93 8.46; Ti 0.96 4.94 8.49; Mo 3.65 -2.46 -9.02; N 3.00 4.94 8.49; Ti -3.15 4.95 8.46; Mo 4.44 2.60 -8.98; Mo 1.84 -5.09 -8.98; N -0.95 -1.25 10.41; N 1.04 0.81 10.47; Ti -1.01 0.76 10.53; Mo 0.87 5.12 -9.34; Ti 1.13 -1.19 10.58; Ti 0.98 2.85 10.58; Mo -3.75 -5.10 -9.05; Ti -0.90 -3.25 10.53; N -3.02 0.76 10.62; N -1.03 2.84 10.66; Ti -3.03 -1.31 10.58; N 3.14 -1.25 10.58; Ti 3.13 0.86 10.68; N 1.12 -3.25 10.62; N -2.95 -3.30 10.47; Ti -3.05 2.90 10.64; N 3.04 2.86 10.66; Ti 3.15 -3.35 10.68; Ti -1.06 4.95 10.58; N 0.95 4.96 10.66; Ti 2.96 4.90 10.64; N -3.13 4.93 10.66"}, "run_times": ["relaxations with the learned potential PET-MAD, which propose the guest's sites, 2 runs (128 to 150 atoms): 125 to 257 s each on 16 vCPUs (AMD EPYC, Intel Xeon).", "r²SCAN relaxation, 14 runs (128 to 150 atoms): 151 to 1,153 s each on 8 vCPUs (AMD EPYC, AMD EPYC 9755, Intel Xeon).", "r²SCAN single point, with a search for lower electronic states, in the DFT code (128 atoms): 35 s on one H200.", "r²SCAN single point, with a search for lower electronic states, in the DFT code, 9 runs (128 to 150 atoms): 393 to 966 s each on 16 vCPUs (AMD EPYC, Intel Xeon).", "PBEsol stresses of the perfect crystal, for its lattice, in the DFT code (1 atoms): 5 s on 16 vCPUs (AMD EPYC).", "PBEsol single point, with a search for lower electronic states, in the DFT code, 2 runs (128 atoms): 269 to 675 s each on 16 vCPUs (AMD EPYC, Intel Xeon).", "RPBE stresses of the perfect crystal, for its lattice, in the DFT code (1 atoms): 4 s on 16 vCPUs (AMD EPYC).", "RPBE single point, with a search for lower electronic states, in the DFT code, 2 runs (128 atoms): 164 to 579 s each on 16 vCPUs (AMD EPYC, Intel Xeon).", "PBEsol single point, with a search for lower electronic states, in the DFT code (150 atoms): 37 s on one H100.", "PBEsol single point, with a search for lower electronic states, in the DFT code (150 atoms): 24 s on one H200.", "RPBE single point, with a search for lower electronic states, in the DFT code (150 atoms): 26 s on one H100.", "RPBE single point, with a search for lower electronic states, in the DFT code (150 atoms): 24 s on one H200."]}